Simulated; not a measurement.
{"formula": "CsNaSn2I6", "space_group": "R3", "property": "orbital make-up of the electronic states", "method": {"name": "r²SCAN+rVV10, with Löwdin's projections of the states", "program": "our DFT code", "known_error": "In our tests on 61 crystals, our DFT code and VASP agreed within 0.05 eV on a centre and 1 point on a share nine times in ten, but another choice of orbitals often changes a share by 10 to 60% of itself, and typically moves a centre by 0.1 eV, or by 0.3 for an early metal's d and 0.7 for a metal's p."}, "notes": ["Our DFT code projects the states on free atoms' orbitals, made orthogonal by Löwdin's method, and our own script averages over energy, so counts and shares are approximate.", "A shell's centre is the mean energy of the middle 80% of its filled states, over all its element's atoms, and its marks are the means around their 10% and 90% points. Its count includes its share of the bonds, so a formally empty shell has one too.", "Energies are from the valence-band top, and states are counted down to −17 eV. A shell may have gaps between its marks, so its centre is a mean and needn't be a level. Weight in a distant band can pull a mark far out, and the centre too.", "The shares of the highest filled and the lowest empty state are means over any states that are degenerate with them. Those within 0.3 eV can differ, since a flatter band nearby can outweigh that state.", "The rest of the states lies in shells that aren't named, such as most elements' outer s, or in no orbital, as between the atoms. Most metals' empty p shells aren't projected on, so their neighbours' counts and shares take in part of that weight.", "The empty d shell of Cs isn't projected on, so the other atoms' shares take in part of that weight.", "These states are calculated without spin–orbit coupling, which would split Cs 5p, I 5p and Sn 5p.", "The remaining notes are on the crystal's structure and ground state.", "The gap of a halide in r²SCAN+rVV10 is typically 25 to 35% too narrow, by our tests.", "With spin–orbit coupling a gap in r²SCAN+rVV10 is usually too narrow, so it needn't be nearer the real one than the gap without."], "values": {"filled_shells": {"Cs 5p": {"electrons_per_atom": 6.0, "centre_eV": -8.64, "lower_mark_eV": -8.7, "upper_mark_eV": -8.6}, "Sn 5s": {"electrons_per_atom": 1.9, "centre_eV": -6.13, "lower_mark_eV": -9.0, "upper_mark_eV": -1.1}, "Sn 5p": {"electrons_per_atom": 1.7, "centre_eV": null, "lower_mark_eV": null, "upper_mark_eV": -2.1}, "I 5p": {"electrons_per_atom": 5.4, "centre_eV": -2.52, "lower_mark_eV": -4.2, "upper_mark_eV": -1.5}}, "shares_within_0.3_eV_of_the_valence_band_top_percent": {"I 5p": 61, "Sn 5s": 31, "Sn 5p": 6, "the rest": 2}, "shares_within_0.3_eV_of_the_conduction_band_bottom_percent": {"Sn 5p": 75, "I 5p": 10, "the rest": 14}, "shares_of_the_highest_filled_state_percent": {"I 5p": 64, "Sn 5s": 34, "the rest": 1}, "shares_of_the_lowest_empty_state_percent": {"Sn 5p": 81, "I 5p": 7, "the rest": 12}}, "structure": {"cell": {"a": 8.351, "c": 21.812}, "sites": [["Cs", "3a", 0, 0, 0], ["Na", "3a", 0, 0, 0.4666], ["Sn", "3a", 0, 0, 0.267], ["Sn", "3a", 0, 0, 0.7781], ["I", "9b", 0.0055, 0.5657, 0.0322], ["I", "9b", 0.0316, 0.3402, 0.861]], "relaxed_in": "r²SCAN+rVV10", "starting_structure": "a calculated one from the Alexandria database"}, "ground_state": {"method": "r²SCAN+rVV10", "program": "our DFT code", "energy_above_hull_meV_per_atom": 54, "magnetic_order": "none"}, "notes_on_the_results": {"notes": ["Part of Sn 5p lies far down, among the s bands, which pull its lower mark down to −12.4 eV, and can pull its centre too, which comes out at −4.45 eV, so neither is given as a value.", "The highest energy at which Cs 5p holds most of the states is −8.58 eV, and the next band begins 0.45 eV above that."]}, "run_times": {"this_property": ["Our DFT code, r²SCAN+rVV10 single point with density of states (10 atoms, 4×4×4 k-mesh, 8×8×8 k-mesh for the density of states): 60 s on 16 vCPUs (Intel Xeon)."]}}